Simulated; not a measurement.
{"formula": "RbMgF3", "space_group": "Pm-3m", "property": "effective masses", "method": {"name": "r²SCAN without spin–orbit coupling or phonons, as the bare bands' conductivity masses, averaged over each edge's carriers at 300 K", "program": "The DFT code and BoltzTraP2 26.3.1", "known_error": "We have no test on bands as narrow as its holes', whose masses depend strongly on the functional, and whose real carriers often hop as small polarons, while in our tests the electrons' masses of 12 semiconductors were 8% off HSE06's."}, "notes": ["The distance to the next band is the least at one k-point, among the states within 0.1 eV of the edge.", "The remaining notes are on the crystal's structure and ground state.", "The gap of a halide in r²SCAN is typically 25 to 35% too narrow, by our tests."], "structure": {"cell": {"a": 4.06}, "sites": [["Rb", "1a", 0, 0, 0], ["Mg", "1b", 0.5, 0.5, 0.5], ["F", "3c", 0, 0.5, 0.5]], "relaxed_in": "r²SCAN", "starting_structure": "a calculated one from the Materials Project"}, "values": {"electron_mass_mₑ": 0.48, "electron_density_of_states_mass_mₑ": 0.48, "effective_density_of_conduction_states_at_300_K_per_cm3": 8.3e+18, "conduction_bottom_at": "Γ", "distance_to_the_next_conduction_band_eV": 2.21, "hole_mass_mₑ": 4.2, "hole_density_of_states_mass_mₑ": 14, "effective_density_of_valence_states_at_300_K_per_cm3": 1.4e+21, "valence_top_at": "R", "distance_to_the_next_valence_band_eV": 0.0}, "ground_state": {"method": "r²SCAN", "program": "dft", "energy_above_hull_meV_per_atom": 0, "magnetic_order": "none"}, "notes_on_the_results": {"notes": ["Three bands meet at the valence top."]}, "run_times": {"this_property": ["r²SCAN single point with band energies, 6 runs (5 atoms, 128 k-points): from 3 s (bands at 40 k-points) to 9 s (bands at 320 k-points) on 4 vCPUs (AMD EPYC), summing to 35 s.", "BoltzTraP2, band interpolation and Boltzmann transport (5 atoms, 4 bands, 240 irreducible k-points): 14 s on 4 vCPUs (Intel Xeon).", "Together these used 3.3 vCPU-minutes."]}}